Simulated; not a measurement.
{"material": "A free film of non-polar orthorhombic (Pbcn) HfO2 with (100) faces, 6 layers of cations thick, with its lattice free, bare", "series": ["A free film of non-polar orthorhombic (Pbcn) HfO2 with (100) faces, 6 layers of cations thick, bare. What changes is the strain.", "A free film of HfO2 with faces that come from the fluorite cube's {100}, 6 layers of cations thick, with its lattice free, bare. What changes is the phase and its face.", "A free film of a compound in the phase non-polar orthorhombic (Pbcn) with (100) faces, 6 layers of cations thick, with its lattice free, bare. What changes is the compound."], "method": "Plane-wave PAW DFT in VASP 6.6.1, with static nuclei and a 600 eV cutoff, on a neutral periodic film of Hf12O24 with 14 Å of vacuum and a dipole correction. It was cut from the crystal's r²SCAN+rVV10 structure (indexed on a cell of 4.899, 5.708 and 5.204 Å at 90.0°, 90.0° and 90.0°), with a face of 5.204 × 5.708 Å at 90.0°. Energies are on a 2×2 k-mesh that is shifted off Γ. Levels are on a 2×2 one with Γ, which can miss a band's edge, and so are HSE06's energies, as differences from r²SCAN+rVV10's. One-shot HSE06 is HSE06's energy and levels on r²SCAN+rVV10's orbitals, without self-consistency. There is no vibrational energy, substrate or electrode. It began as the film that was found at that lattice with the help of the learned potential PET-MAD, whose search is in its own record, and r²SCAN+rVV10 then relaxed its atoms and its face's cell, with steps from PET-MAD. Areas are those before that, and its bonds are compared with the crystal's with that strain undone. Every atom was free, with no symmetry. The other functionals' values are single points on that structure and on its crystal's. By our own marks, a film keeps its phase if at most a twentieth of its middle layers' bonds break, as few are new, and as vectors they lie within 0.35 Å of the crystal's on average. A bond that moves by over 1.2 Å counts as broken.", "known_errors": ["r²SCAN+rVV10's bare surface energies, as means over Wulff shapes, against 17 measured on oxides, nearly all by calorimetry on powders: 28% off on average (our mark is 25%), and 7 are too large in size; the changes between them are 79% off (mark 50%), and 37 of 49 go the right way. This missed our marks. The measurements disagree too: monoclinic ZrO2 has 3.45 J/m² by its heat of solution (Radha et al., 2009), and 1.93 by that of adsorbing water (Drazin and Castro, 2015).", "r²SCAN+rVV10's shifts of the outer atoms, against 18 from diffraction on TiO2, Al2O3, MgO and ZnO: 64% off on average (our mark is 40%), and 12 are too large in size; 16 of 18 have the right sign. This missed our marks.", "The crystals' ionisation energies in HSE06, one-shot or self-consistent, against 9 from photoemission on oxides and GaN: 7% off on average (our mark is 10%), and 3 are too large in size; the changes between them are 71% off (mark 50%), and 24 of 27 go the right way. This missed our marks.", "A search with twice the effort, from another seed, found a lower form, by over 0.02 J/m², in 0 of 40 bare films that keep their phase. The largest gain was 0.00 J/m², or 0% of their mean surface energy.", "The records give the forms so found, but a film with no such start may have missed as much.", "In PBEsol, Quantum ESPRESSO's energies for each area differ from VASP's by 1.1% on average, in 82 of our bare films.", "On average over the 348 of our bare HfO2 films that had both, one-shot HSE06 differs from self-consistent HSE06 by 0.3% in the energy for each area, +0.05 eV (+0.6%) in the ionisation energy and +0.13 eV (+2.5%) in the gap.", "Another code, our DFT code, with its own PAW files, puts the polar, antipolar and tetragonal crystals' r²SCAN+rVV10 energies over the monoclinic's within 2.1 meV per cation of VASP's, and within 3.5%."], "doubts": ["Some of these results are doubtful; see the notes after them."], "thickness_at_the_crystal's_density_nm": 1.47, "r²SCAN+rVV10_phase": "Of the 36 bonds that its middle has as cut, it has broken 0, and it has made 0 new. As vectors they lie 0.08 Å from the crystal's. The coordination there is 5.9. So it keeps its phase.", "energies": {"about": "The film's energy over that of its crystal, for the area of its two faces, so it's their mean.", "surface_energy_J_per_m2": {"r²SCAN+rVV10": 2.283, "r²SCAN": 2.027, "PBEsol": 1.859, "LDA": 2.101, "one-shot HSE06": 1.86, "HSE06": 1.852, "spread_as_percent_of_the_main_value": 19}, "the_compound's_usual_phase": "monoclinic (P2₁/c)", "the_film's_energy_over_that_phase's_crystal_meV_per_cation": {"r²SCAN+rVV10": 826.0, "r²SCAN": 719.2, "PBEsol": 707.6, "LDA": 834.3, "one-shot HSE06": 640.2, "HSE06": 638.0}, "its_own_crystal's_part_of_that_meV_per_cation": {"r²SCAN+rVV10": 120.4, "r²SCAN": 92.7, "PBEsol": 133.1, "LDA": 184.9, "one-shot HSE06": 65.4, "HSE06": 65.5}}, "r²SCAN+rVV10_stress": {"principal_strains_percent": [2.83, 1.22], "energy_gained_by_freeing_the_lattice_meV_per_cation": 19.5}, "levels_eV": {"the_top's_vacuum_over_the_bottom's": {"r²SCAN+rVV10": 0.0, "r²SCAN": 0.0, "PBEsol": 0.0, "LDA": 0.0, "HSE06": 0.0}, "about_the_edges": "Against the vacuum beside each face. The film's own edges are its last filled and first empty levels, wherever in the film they lie. The crystal's edges are those of the bulk, placed by the mean potential at the middle layers' cations, so they leave out surface states and confinement.", "the_film's_own_edges": {"r²SCAN+rVV10": {"top": {"ionisation_energy": 7.86, "electron_affinity": 3.06}, "bottom": {"ionisation_energy": 7.86, "electron_affinity": 3.06}, "gap": 4.8}, "one-shot HSE06": {"top": {"ionisation_energy": 8.62, "electron_affinity": 2.74}, "bottom": {"ionisation_energy": 8.62, "electron_affinity": 2.74}, "gap": 5.88}, "HSE06": {"top": {"ionisation_energy": 8.62, "electron_affinity": 2.81}, "bottom": {"ionisation_energy": 8.61, "electron_affinity": 2.81}, "gap": 5.8}}, "the_crystal's_edges": {"r²SCAN+rVV10": {"top": {"ionisation_energy": 8.33, "electron_affinity": 2.95}, "bottom": {"ionisation_energy": 8.33, "electron_affinity": 2.95}, "gap": 5.38}, "one-shot HSE06": {"top": {"ionisation_energy": 9.07, "electron_affinity": 2.48}, "bottom": {"ionisation_energy": 9.07, "electron_affinity": 2.47}, "gap": 6.59}, "HSE06": {"top": {"ionisation_energy": 9.08, "electron_affinity": 2.6}, "bottom": {"ionisation_energy": 9.07, "electron_affinity": 2.59}, "gap": 6.48}}}, "r²SCAN+rVV10_structure": {"about": "Coordinations are Hoppe's effective ones, with their weighted bond lengths. An anion's charge is Bader's, with its hydrogens'. A face's anions are those down to 1.2 Å under its outer layer of cations.", "space_group_within_0.05_A": "Pca2_1", "its_cut_leaves_two_like_faces": true, "the_crystal": {"coordination": 5.9, "bond_A": 2.081, "bader_charge_e": 2.67, "anions": ["8 O on 3 cations at 2.09 Å, -1.33 e"]}, "layers_of_cations_from_the_top": {"coordination": [4.6, 6.0, 5.9, 5.9, 6.0, 4.6], "bond_A": [2.008, 2.087, 2.089, 2.089, 2.087, 2.008], "bader_charge_e": [2.54, 2.67, 2.67, 2.67, 2.67, 2.54]}, "spacings_between_them_A": [2.385, 2.392, 2.392, 2.392, 2.385], "their_changes_from_the_crystal's_percent": [-2.7, -2.4, -2.4, -2.4, -2.7], "each_face's_anions_and_any_foreign_ones_inside": {"top": ["2 O on 2 cations at 1.96 Å, -1.22 e", "2 O on 3 cations at 2.08 Å, -1.30 e"], "bottom": ["2 O on 2 cations at 1.96 Å, -1.22 e", "2 O on 3 cations at 2.08 Å, -1.30 e"]}, "cell_A": [[5.352, 0.0, 0.0], [0.0, 5.778, 0.0], [0.0, 0.0, 28.1]], "fractional_positions": {"O": "0.5826 0.4113 0.7507; 0.0826 0.5887 0.7507; 0.9330 0.3851 0.6719; 0.4331 0.6147 0.6719; 0.4286 0.1069 0.6680; 0.9286 0.8929 0.6680; 0.0819 0.1124 0.5891; 0.5819 0.8875 0.5891; 0.5828 0.3858 0.5809; 0.0828 0.6141 0.5809; 0.9241 0.3877 0.5041; 0.4241 0.6121 0.5041; 0.4241 0.1121 0.4959; 0.9241 0.8877 0.4959; 0.0828 0.1140 0.4191; 0.5828 0.8857 0.4191; 0.5819 0.3874 0.4109; 0.0819 0.6123 0.4109; 0.4286 0.6069 0.3320; 0.9286 0.3928 0.3320; 0.9331 0.8850 0.3281; 0.4331 0.1147 0.3281; 0.5826 0.9111 0.2493; 0.0826 0.0885 0.2493", "Hf": "0.2880 0.3702 0.7125; 0.7880 0.6297 0.7125; 0.7495 0.1603 0.6277; 0.2495 0.8396 0.6277; 0.7537 0.6661 0.5426; 0.2537 0.3337 0.5425; 0.7537 0.1661 0.4574; 0.2537 0.8337 0.4574; 0.7495 0.6602 0.3723; 0.2495 0.3395 0.3723; 0.2880 0.8700 0.2875; 0.7880 0.1296 0.2875"}}, "notes_on_the_results": {"doubts": ["It isn't the lowest form, as even at the crystal's own lattice a film that we count as having left this phase lies 0.30 J/m² lower in r²SCAN+rVV10."]}, "run_times": ["a crystal's r²SCAN+rVV10 relaxation in VASP, with steps from PET-MAD, 2 runs (12 atoms): 415 to 473 s each on 16 vCPUs (AMD EPYC).", "a search of the faces with the learned potential PET-MAD, 2 runs (36 atoms): 114 to 333 s each on 16 vCPUs (AMD EPYC).", "a film's r²SCAN+rVV10 relaxation in VASP, with steps from PET-MAD, 5 runs (36 atoms): 513 to 1,425 s each on 16 vCPUs (AMD EPYC, Intel Xeon).", "relaxations with the learned potential PET-MAD, 4 runs (36 atoms): 46 to 84 s each on 8 vCPUs (AMD EPYC, Intel Xeon).", "a film's single points in VASP, in r²SCAN+rVV10, r²SCAN, PBEsol and the LDA, with Bader's charges by critic2 (36 atoms): 557 s on 16 vCPUs (AMD EPYC).", "a film's one-shot HSE06 single point in VASP, after one in r²SCAN+rVV10 (36 atoms): 427 s on 16 vCPUs (AMD EPYC).", "a film's HSE06 single point in VASP, after one in r²SCAN+rVV10 (36 atoms): 2,337 s on 32 vCPUs (AMD EPYC).", "a crystal's single points in VASP, in r²SCAN+rVV10, r²SCAN, PBEsol and the LDA, with Bader's charges by critic2 (12 atoms): 166 s on 8 vCPUs (AMD EPYC).", "a crystal's one-shot HSE06 single point in VASP, after one in r²SCAN+rVV10, 3 runs (12 atoms): 105 to 192 s each on 8 vCPUs (AMD EPYC).", "a crystal's HSE06 single point in VASP, after one in r²SCAN+rVV10 (12 atoms): 637 s on 16 vCPUs (AMD EPYC).", "a crystal's single points in VASP, in r²SCAN+rVV10, r²SCAN, PBEsol and the LDA, with Bader's charges by critic2, 2 runs (12 atoms): 176 to 228 s each on 16 vCPUs (AMD EPYC).", "a crystal's HSE06 single point in VASP, after one in r²SCAN+rVV10, 2 runs (12 atoms): 583 to 905 s each on 32 vCPUs (AMD EPYC)."]}